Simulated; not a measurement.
{"formula": "RbCr3S3", "space_group": "P6_3/m", "property": "phonon spectrum", "method": {"name": "harmonic phonons by finite displacements in r²SCAN", "program": "The DFT code for the forces and phonopy 4.13 for the interpolation, with our own scripts for the force constants and sums", "known_error": "In our tests of r²SCAN on magnetic insulators, mostly with a U, the highest optical frequency at Γ, without any longitudinal shift, was typically 1% from the measured one and at worst 35% (17 crystals), and the entropy, which lacks the spins' part, up to 22% too low (4)."}, "notes": ["The force constants are from frozen waves at 4 distinct wavevectors, on a superlattice that is at least 8 Å across.", "The LO–TO splitting is from Born charges and ε∞ found by perturbation theory with PBEsol+U, on the crystal as relaxed in PBEsol+U, with a U of 2.8 eV on Cr, so the longitudinal modes and the highest frequency are less sure than the rest.", "On a superlattice under 10 Å across the displacements may be off by 5% or more, since it has few of the long waves on which they rest.", "The sums over the modes are given whether or not the crystal survives to each temperature, and leave out anharmonicity, thermal expansion and the spins' part.", "An instability between the calculated wavevectors could be missed, as could a weak one to a uniform strain.", "The Debye temperature is that of a Debye spectrum with the same mean frequency, and can lie far from the usual one, which rests on the sound waves.", "The dispersion's lines are in the reciprocal axes of the conventional cell, and run from Γ up to the wave that doubles the primitive cell. A point with * is interpolated, which is least sure for the lowest branches, and can make a real mode imaginary. At ζ = 0 the longitudinal modes have their shift for that direction. On a superlattice under 10 Å across, a low mode with * can be off by half or more, as one was in our test of HfVGe.", "The remaining notes are on the crystal's structure and ground state.", "r²SCAN can choose the wrong magnetic order, or give one to a crystal that really has none."], "caution": "The crystal's structure or ground state is in some doubt; see the notes after the results.", "structure": {"cell": {"a": 9.009, "c": 4.381}, "sites": [["Rb", "2c", "1/3", "2/3", 0.25], ["Cr", "6h", 0.0319, 0.2048, 0.25], ["S", "6h", 0.3292, 0.2765, 0.25]], "relaxed_in": "r²SCAN", "starting_structure": "a guess, made by putting other elements into another crystal's structure, and relaxing or resizing it with learned potentials"}, "values": {"has_imaginary_modes": false, "highest_frequency_cm-1": 351, "optical_frequencies_at_gamma_cm-1": [41, 47, 54, 70, 70, 84, 84, 101, 101, 132, 132, 168, 168, 175, 175, 182, 182, 186, 204, 206, 215, 225, 225, 246, 246, 268, 285, 301, 302, 313, 316, 316, 323, 323, 324, 330, 330, 340, 340], "frequencies_at_zone_boundary_cm-1": {"M": [26, 26, 40, 42, 46, 49, 72, 72, 84, 86, 99, 100, 130, 132, 166, 168, 175, 176, 182, 184, 185, 204, 206, 215, 225, 225, 246, 249, 268, 285, 301, 301, 313, 316, 317, 322, 323, 324, 332, 337, 341, 343], "L": [62, 62, 65, 65, 70, 70, 92, 92, 98, 98, 143, 143, 156, 156, 158, 158, 182, 182, 211, 211, 211, 211, 211, 211, 240, 240, 241, 241, 281, 281, 281, 281, 282, 282, 291, 291, 317, 317, 349, 349, 351, 351], "A": [63, 63, 63, 63, 64, 64, 99, 99, 99, 99, 143, 143, 156, 156, 156, 156, 183, 183, 211, 211, 211, 211, 211, 211, 240, 240, 240, 240, 281, 281, 281, 281, 282, 282, 290, 290, 318, 318, 349, 349, 349, 349]}, "dispersion_cm-1": {"(ζ, 0, 0)": {"ζ = 0": [0, 0, 0, 41, 47, 54, 70, 70, 84, 99, 101, 101, 132, 132, 168, 168, 175, 175, 182, 185, 186, 204, 206, 215, 225, 225, 246, 246, 268, 285, 301, 302, 313, 316, 316, 323, 323, 324, 330, 340, 340, 340], "ζ = 1/4*": [17, 17, 34, 41, 45, 51, 69, 71, 85, 93, 100, 100, 131, 132, 167, 168, 175, 176, 182, 185, 186, 204, 206, 215, 225, 225, 246, 248, 268, 285, 301, 302, 313, 316, 316, 323, 323, 324, 331, 339, 341, 341], "ζ = 1/2": [26, 26, 40, 42, 46, 49, 72, 72, 84, 86, 99, 100, 130, 132, 166, 168, 175, 176, 182, 184, 185, 204, 206, 215, 225, 225, 246, 249, 268, 285, 301, 301, 313, 316, 317, 322, 323, 324, 332, 337, 341, 343]}, "(ζ, ζ, 0)": {"ζ = 0": [0, 0, 0, 41, 47, 54, 70, 70, 84, 99, 101, 101, 132, 132, 168, 168, 175, 175, 182, 185, 186, 204, 206, 215, 225, 225, 246, 246, 268, 285, 301, 302, 313, 316, 316, 323, 323, 324, 330, 340, 340, 340], "ζ = 1/3*": [29, 40, 40, 40, 40, 45, 72, 80, 80, 83, 100, 100, 130, 130, 167, 167, 176, 176, 183, 183, 184, 204, 206, 215, 225, 225, 247, 247, 268, 285, 301, 302, 313, 316, 316, 323, 323, 324, 334, 334, 342, 342], "ζ = 1/2": [26, 26, 40, 42, 46, 49, 72, 72, 84, 86, 99, 100, 130, 132, 166, 168, 175, 176, 182, 184, 185, 204, 206, 215, 225, 225, 246, 249, 268, 285, 301, 301, 313, 316, 317, 322, 323, 324, 332, 337, 341, 343]}, "(0, 0, ζ)": {"ζ = 0": [0, 0, 0, 41, 52, 54, 70, 70, 84, 84, 101, 101, 132, 132, 168, 168, 175, 175, 182, 182, 186, 204, 206, 215, 225, 225, 246, 246, 268, 285, 301, 302, 313, 316, 316, 323, 323, 330, 330, 339, 340, 340], "ζ = 1/4*": [44, 44, 55, 55, 67, 67, 86, 86, 92, 122, 123, 123, 135, 135, 154, 154, 175, 184, 184, 201, 202, 205, 205, 215, 230, 230, 242, 242, 271, 289, 295, 296, 297, 297, 304, 304, 311, 331, 341, 341, 348, 348], "ζ = 1/2": [63, 63, 63, 63, 64, 64, 99, 99, 99, 99, 143, 143, 156, 156, 156, 156, 183, 183, 211, 211, 211, 211, 211, 211, 240, 240, 240, 240, 281, 281, 281, 281, 282, 282, 290, 290, 318, 318, 349, 349, 349, 349]}}, "density_of_states": {"bin_width_cm-1": 20, "percent_of_modes": [0, 1, 6, 9, 5, 4, 5, 7, 3, 8, 10, 5, 5, 2, 11, 8, 4, 8]}, "mean_frequency_cm-1": 201, "mean_frequency_by_element_cm-1": {"Rb": 66, "Cr": 205, "S": 241}, "debye_temperature_of_the_mean_frequency_K": 385, "widest_gap_cm-1": 19, "branch_groups": [{"branches": 24, "range_cm-1": [0, 217], "kinetic_energy_percent": {"Cr": 50, "Rb": 25, "S": 25}}, {"branches": 4, "range_cm-1": [225, 249], "kinetic_energy_percent": {"S": 80, "Cr": 20}}, {"branches": 14, "range_cm-1": [268, 351], "kinetic_energy_percent": {"S": 63, "Cr": 37}}], "zero_point_energy_meV_per_atom": 37.3, "vibrational_free_energy_meV_per_atom": {"50 K": 37, "100 K": 33, "200 K": 16, "298 K": -11, "600 K": -137, "1000 K": -362}, "vibrational_entropy_J_per_K_mol_atoms": {"50 K": 3.6, "100 K": 10.2, "200 K": 22.2, "298 K": 30.9, "600 K": 47.5, "1000 K": 60.1}, "isochoric_heat_capacity_J_per_K_mol_atoms": {"50 K": 6.1, "100 K": 13.5, "200 K": 20.5, "298 K": 22.7, "600 K": 24.4, "1000 K": 24.7}, "isochoric_specific_heat_at_298_K_J_per_g_K": 0.472, "mean_on_site_force_constant_N_per_m": {"Rb": 23, "Cr": 151, "S": 122}, "rms_displacement_along_one_axis_at_298_K_Å": {"Rb": 0.156, "Cr": 0.101, "S": 0.106}, "rms_displacement_along_one_axis_at_0_K_Å": {"Rb": 0.057, "Cr": 0.046, "S": 0.053}, "rms_displacement_by_axis_at_298_K_Å": {"Rb": {"c": 0.18, "perpendicular to c": 0.143}, "Cr": {"c": 0.087, "perpendicular to c": 0.108}, "S": {"c": 0.094, "perpendicular to c": 0.112}}}, "ground_state": {"method": "r²SCAN", "program": "dft", "energy_above_hull_meV_per_atom": 0, "magnetic_order": "antiferromagnetic"}, "notes_on_the_results": {"notes": ["The optical frequencies at Γ are without the shift of the longitudinal modes, which takes none above the highest.", "The zone's boundary is listed only where a wave doubles the cell. The softest mode there has 51% of its kinetic energy on Cr, 29% on S and 20% on Rb, and moves the atoms mostly perpendicular to c.", "The forces are those of its calculated antiferromagnetic order at 0 K.", "The remaining notes are on the crystal's structure and ground state.", "Without a U, the gap in r²SCAN of a compound with moments on an open d shell can be several times too narrow."]}, "run_times": {"this_property": ["r²SCAN single point (14 atoms, 96 k-points, spin-polarised): 47 s on 4 vCPUs (Intel Xeon).", "r²SCAN single point, 39 runs (spin-polarised): from 33 s (14 atoms, 96 k-points) to 2.0 min (28 atoms, 48 k-points) on 16 vCPUs (Intel Xeon), summing to 45 min.", "PBEsol+U single point, 5 runs (14 atoms, spin-polarised): from 14 s (54 k-points) to 44 s (200 k-points) on 4 vCPUs (Intel Xeon), summing to 1.9 min.", "PBEsol+U single point (14 atoms, 288 k-points, spin-polarised): 24 s on 16 vCPUs (Intel Xeon).", "PBEsol+U search for the lowest filling of the orbitals, 2 runs (14 atoms, 16 k-points, spin-polarised, light settings): 10 to 14 s each on 4 vCPUs (Intel Xeon).", "PBEsol+U relaxation (14 atoms, 112 k-points, spin-polarised, 5 steps): 16 s on 16 vCPUs (Intel Xeon).", "PBEsol+U single point with band energies, 2 runs (14 atoms, 200 k-points, spin-polarised): 15 s (bands at 13 k-points) and 18 s (bands at 58 k-points) on 16 vCPUs (Intel Xeon).", "PBEsol+U DFPT permittivity and Born charges with their ground state (14 atoms, 200 k-points, further k-points of its own for the field's response, spin-polarised): 2.2 min on 16 vCPUs (Intel Xeon).", "phonopy, phonon spectrum and thermal properties from given force constants (14 atoms): 4 s on 4 vCPUs (AMD EPYC).", "phonopy, phonon density of states from given force constants (14 atoms): 2 s on 4 vCPUs (AMD EPYC).", "phonopy, phonon dispersion from given force constants (14 atoms): 1 s on 4 vCPUs (AMD EPYC).", "Together these used 13 vCPU-hours."]}}